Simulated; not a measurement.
{"property": "core-level binding energies and their shifts (XPS)", "surface": "fluorinated bixbyite Y₂O₃(111), with 3.1 bridging F per nm²", "species": "EtSH (ethanethiol), after a reaction on the surface. It is split into C2H5S (bonded to the surface's Y) and H (bonded to the surface's O). Within the adsorbate 1 S–H bond opened.", "structure_from": "r²SCAN+rVV10 in our DFT code relaxed it, after a search with a learned potential. That search was for the whole adsorbate and met this product on the way, so other products may lie lower, and the barrier to it wasn't calculated. In that functional it lies at -1.91 eV from the clean slab and the free adsorbate.", "series": ["Core levels of the products of the adsorption of ethyl compounds, EtX, on fluorinated bixbyite Y₂O₃(111), with 3.1 bridging F per nm², changing the head group X", "Core levels of the products of the adsorption of EtSH on fluorinated crystalline oxides, changing the oxide", "Core levels of the products of the adsorption of EtSH on bixbyite Y₂O₃(111), changing how the surface is ended"], "slab": "The slab was cut from the bulk crystal, with 3 trilayers, of which the lowest is held. Some of the top layer's O were each exchanged for two F, at places that were sought with the learned potential PET-MAD and ranked in r²SCAN+rVV10. Its back has the same ending, which is held too. Here its cell has 12 F, 66 O, 48 Y, 2 C, S and 6 H in all, on 1.94 nm², which makes 0.52 of the added species per nm².", "definition": "A binding energy is the energy that takes one electron out of that atom's core shell, with the other electrons relaxed and the nuclei held, as in the main line of an X-ray photoelectron spectrum (XPS). It counts from the clean face's vacuum level, with the substrate's own lines held where they are on the clean face, as spectra are aligned in practice. A measured spectrum counts from the sample's Fermi level, and so lies several eV lower, so it's the distances between the lines here, the substrate's included, that compare with one. A shift is this line less the other, so that a positive one is a higher binding energy. Its initial-state part is the change in the depth of the shell's Kohn–Sham level without a hole, and its final-state part is the rest, which is negative where the hole is better screened. Satellites, multiplets and vibrations are left out.", "method": "Plane-wave PAW DFT in VASP 6.6.1, in r²SCAN, HSE06 and PBEsol, all on that one structure, with a cutoff of 450 eV, real-space projectors, Gaussian smearing of 0.05 eV, the Γ point, and the Coulomb kernel cut off across the vacuum. The PAW files are F, O, Y_sv, C, S_GW and H. Each energy is the difference of two self-consistent total energies, with and without the hole (ΔSCF). The hole is spherical and has no spin, and the rest of the core is frozen. The runs have no spin. The electron leaves the slab. Our own classical correction turns the thin slab, with a hole in every cell, into a thick solid with one hole. It treats the hole as a charge in a layered dielectric (after Komsa and Pasquarello, Phys. Rev. Lett. 110, 095505, 2013), whose permittivity is the slab's own answer to a field in r²SCAN. With a hole the bands' fillings are held, with few or no empty bands, so VASP's warnings of too few bands and of their order are expected. The energy is minimised until a step gains under 3 meV, or for at most 16 steps (twice, if those still gain over 30), in PBEsol from the ground state's orbitals, and then in each other functional from the last one's. That aims at the state which grows out of the ground state, though where the hole pulls an empty level down, electrons can drift into it. Charges are Bader's, from critic2, and count the hole's own. They're only a rough guide to a shift, since a hole makes its atom's basin swell, and the border between two atoms of one element moves easily. So a species' gain of Bader electrons overstates what the hole draws from the slab, most of all where its atom is bonded to the surface. A bond here is a distance within about 0.4 Å of the sum of two covalent radii.", "scale": "The calculation gives only differences, so each functional is made to match one measured line of each element, which no shift depends on: S 2p3/2 at 170.2 eV in H2S gas (as given by Jolly, 1980); C 1s at 290.84 eV in CH4 gas (as given by Wang and Chong, 2025); Y 3d5/2 at 155.8 eV from the Fermi level in yttrium (as given by the X-Ray Data Booklet), with HSE06 made to match r²SCAN on YCp3 gas instead; O 1s at 539.9 eV in H2O gas (as given by Ozaki et al., 2016). ", "known_errors": "Our lab check was on OH, water and small molecules on oxides, half of them on TiO₂. r²SCAN missed 14 measured shifts between two lines of one element in one sample by 0.30 eV on average, or 11% of their mean size (HSE06 by 0.31 eV and PBEsol by 0.29 eV), and by 1.1 at most, and had the right sign in 14 of the 14 of 0.2 eV or more. It missed 4 distances between lines of unlike elements by 0.34 eV on average, or 0.16% (HSE06 by 0.26 eV and PBEsol by 0.53 eV), and by 0.5 at most. That met our own marks. It had no case like this one, with such a species on this sort of substrate, so these values' errors may be larger. A transition metal's own line in a compound is less sure: r²SCAN missed 6 measured shifts of Ti, Cr, Fe and Co between gases by 0.45 eV on average, or 18% (HSE06 by 0.30 eV). The scale of Y is set in a metallic crystal, and carries over to other materials less well. On such scales r²SCAN's binding energies of gases were off from measurements by -0.1 to +0.1 eV for Sn, -1.2 to -0.3 eV for Ti, -1.1 to -0.3 eV for Cr, +0.3 to +0.4 eV for Fe and +0.2 to +0.9 eV for Co (at most 0.3%), and no other element was tested. A distance between such a line and another element's has that error too, and shifts between like compounds should be surer. On the molecules by which we chose the PAW files, r²SCAN's shifts differed on average from those of all-electron PySCF, whose whole core relaxes, by 0.29 eV for S (6%; 6 molecules; 0.05 eV in the final-state part alone), 0.05 eV for C (1%; 10 molecules; 0.03 eV in the final-state part alone), 0.01 eV for Y (1%; 3 molecules; 0.03 eV in the final-state part alone) and 0.03 eV for O (2%; 8 molecules; 0.05 eV in the final-state part alone). In tests on a few insulators and semiconductors, a line moved by 0.03 eV on average and 0.16 at most with the holes twice as far apart, at the same coverage (21 holes, in PBEsol); by 0.03 eV on average and 0.10 at most with a thicker slab (9 holes, in PBEsol); by 0.01 eV on average and 0.08 at most with a finer k-mesh (15 holes, in PBEsol); by 0.03 eV on average and 0.13 at most with a cutoff of 600 eV and exact projectors (9 holes, in r²SCAN). Between our thin slabs of one compound, the distance of the substrate's own lines from each other varies by up to about 0.4 eV (0.7 in SrTiO₃). No shift of a surface species from a free molecule was checked against measurements, and such a one also has the error of the face's vacuum level. The lines are for this coverage, and include the field of the species in the other cells. In three PBEsol tests outside metals, a quarter of the coverage moved a line by 0.14 to 0.37 eV, or 14 to 27% of the species' change to the vacuum level. A line also depends on its structure: bonds 0.02 Å shorter moved one molecule's Hf 4f by 0.22 eV.", "substrate": {"about": "Its own lines are of a hole on one atom near the clean slab's middle, which is only 4 Å under its outermost atoms, moved by their initial-state shifts to the mean of that element's atoms there.", "binding_energy_eV": {"Y 3d5/2": {"r²SCAN": 160.91, "HSE06": 161.03, "PBEsol": 160.84}, "O 1s": {"r²SCAN": 533.97, "HSE06": 533.92, "PBEsol": 534.22}}, "standard_deviation_of_those_atoms'_levels_in_r²SCAN_eV": {"Y": 0.19, "O": 0.12}, "electronic_permittivity_in_the_slab's_middle_in_r²SCAN": 3.8, "change_of_the_vacuum_level_from_the_clean_face's_in_r²SCAN_eV": -0.07}, "lines": [{"line": "S 2p3/2", "atom": "S1", "which_is": "S in C2H5S, bonded to C, and to 3 Y of the surface", "atoms_like_it_with_itself": 1, "bond_lengths_ang": {"C": [1.83], "surface Y": [2.94, 2.95, 2.98]}, "height_over_the_clean_face's_outermost_heavy_atom_ang": 0.5, "binding_energy_eV": {"r²SCAN": 166.11, "HSE06": 166.14, "PBEsol": 166.26}, "shifts": [{"from": "free EtSH's S bonded to H and C", "eV": {"r²SCAN": -3.06, "HSE06": -3.06, "PBEsol": -2.95}, "initial-state_part_in_r²SCAN_eV": -1.08, "final-state_part_in_r²SCAN_eV": -1.98}], "in_r²SCAN": {"bader_charge_without_and_with_the_hole_e": [-0.8, -0.43], "species'_gain_of_bader_electrons_with_the_hole": 0.23, "correction_for_the_hole's_images_already_included_eV": 1.83}}, {"line": "C 1s", "atom": "C2", "which_is": "C in C2H5S, bonded to 2 H, C and S", "atoms_like_it_with_itself": 1, "bond_lengths_ang": {"H": [1.09, 1.09], "C": [1.52], "S": [1.83]}, "height_over_the_clean_face's_outermost_heavy_atom_ang": 2.3, "binding_energy_eV": {"r²SCAN": 289.99, "HSE06": 290.03, "PBEsol": 290.01}, "shifts": [{"from": "free EtSH's C bonded to 2 H, C and S", "eV": {"r²SCAN": -1.55, "HSE06": -1.52, "PBEsol": -1.57}, "initial-state_part_in_r²SCAN_eV": -0.26, "final-state_part_in_r²SCAN_eV": -1.29}], "in_r²SCAN": {"bader_charge_without_and_with_the_hole_e": [0.01, -1.05], "species'_gain_of_bader_electrons_with_the_hole": 0.18, "correction_for_the_hole's_images_already_included_eV": 1.97}}, {"line": "C 1s", "atom": "C3", "which_is": "C in C2H5S, bonded to 3 H and C", "atoms_like_it_with_itself": 1, "bond_lengths_ang": {"H": [1.09, 1.09, 1.09], "C": [1.52]}, "height_over_the_clean_face's_outermost_heavy_atom_ang": 2.6, "binding_energy_eV": {"r²SCAN": 289.56, "HSE06": 289.58, "PBEsol": 289.57}, "shifts": [{"from": "free EtSH's C bonded to 3 H and C", "eV": {"r²SCAN": -1.34, "HSE06": -1.33, "PBEsol": -1.35}, "initial-state_part_in_r²SCAN_eV": -0.31, "final-state_part_in_r²SCAN_eV": -1.03}], "in_r²SCAN": {"bader_charge_without_and_with_the_hole_e": [0.04, -1.11], "species'_gain_of_bader_electrons_with_the_hole": 0.12, "correction_for_the_hole's_images_already_included_eV": 2.04}}, {"line": "Y 3d5/2", "atom": "Y4", "which_is": "surface Y bonded to 5 O, and to S of the species", "atoms_like_it_with_itself": 3, "bond_lengths_ang": {"O": [2.24, 2.25, 2.29, 2.31, 2.35], "species S": [2.95]}, "height_over_the_clean_face's_outermost_heavy_atom_ang": -1.4, "binding_energy_eV": {"r²SCAN": 161.27, "HSE06": 161.39, "PBEsol": 161.16}, "shifts": [{"from": "the substrate's own line", "eV": {"r²SCAN": 0.36, "HSE06": 0.36, "PBEsol": 0.32}, "initial-state_part_in_r²SCAN_eV": 0.45, "final-state_part_in_r²SCAN_eV": -0.09}], "in_r²SCAN": {"bader_charge_without_and_with_the_hole_e": [2.2, 2.48], "range_of_the_like_atoms'_initial-state_shifts_from_this_one_eV": [-0.08, 0.33], "correction_for_the_hole's_images_already_included_eV": 1.63}}, {"line": "O 1s", "atom": "O5", "which_is": "surface O bonded to H and 3 Y", "atoms_like_it_with_itself": 1, "bond_lengths_ang": {"H": [0.96], "Y": [2.38, 2.43, 2.47]}, "height_over_the_clean_face's_outermost_heavy_atom_ang": -0.5, "binding_energy_eV": {"r²SCAN": 536.77, "HSE06": 536.75, "PBEsol": 536.77}, "shifts": [{"from": "the substrate's own line", "eV": {"r²SCAN": 2.79, "HSE06": 2.84, "PBEsol": 2.55}, "initial-state_part_in_r²SCAN_eV": 1.57, "final-state_part_in_r²SCAN_eV": 1.22}], "in_r²SCAN": {"bader_charge_without_and_with_the_hole_e": [-1.42, -0.86], "correction_for_the_hole's_images_already_included_eV": 1.69}}], "agreement_of_the_functionals": {"shifts_whose_sign_they_agree_on": 5, "shifts_whose_sign_they_disagree_on": 0, "their_mean_span": "0.10 eV, or 5% of the shifts' mean size"}, "clean_face's_top_atoms'_binding_energies_in_r²SCAN_eV": ["Y bonded to 4 O and 2 F, 1.0 Å deep: 161.66", "O bonded to 3 Y, 0.5 Å deep: 533.51", "Y bonded to 5 O and F, 1.2 Å deep: 161.37", "Y bonded to 3 O and 3 F, 1.3 Å deep: 162.01", "Y bonded to 5 O, 1.1 Å deep: 160.96", "O bonded to 4 Y, 1.8 Å deep: 533.85"], "structure": {"about": "In Å, with z along the outward normal. The atoms with lines are numbered, and the rest of the species and the slab's nearest atoms follow.", "cell_ang": [[14.966, 0.0, 0.0], [-7.483, 12.961, 0.0], [0.0, 0.0, 23.0]], "atoms": ["S1 0.00 0.00 0.00", "C2 0.20 -0.33 1.79", "C3 1.46 -1.12 2.08", "Y4 2.10 0.84 -1.89", "O5 -1.92 3.57 -0.97", "H 1.55 -1.30 3.16", "H 1.44 -2.09 1.57", "H 2.34 -0.58 1.75", "H -0.69 -0.86 2.13", "H 0.22 0.64 2.30", "H -2.00 3.85 -0.05", "O 4.01 -0.14 -1.27", "O 1.70 -1.33 -2.33", "O 1.95 0.84 -4.17", "O 0.21 2.11 -2.29", "O 3.70 2.46 -2.49", "Y -3.97 4.27 -1.94", "Y 0.27 4.32 -1.72", "Y -1.86 1.28 -1.88", "F 2.18 -3.58 -0.39", "O -3.94 2.03 -2.48", "Y -0.28 -2.28 -1.90", "O -1.95 -0.83 -2.34", "O -3.64 6.22 -1.02", "F 2.02 3.70 -0.38", "O -0.27 4.41 -3.90", "O -0.09 6.49 -1.19", "Y 1.89 -1.39 -4.58", "Y 5.58 1.20 -1.87", "Y 3.67 -2.29 -1.69", "Y 3.71 2.14 -4.74", "O -3.44 4.32 -4.07", "Y 0.24 2.29 -4.56"]}, "run_times": ["the ground state of a slab in VASP, in PBEsol and then r²SCAN and then HSE06, with its answer to a field (135 atoms): 5,413 s on 16 vCPUs (Intel Xeon).", "a core hole of a slab in VASP, in PBEsol and then r²SCAN and then HSE06, 5 runs (135 atoms): 2,855 to 4,061 s each on 16 vCPUs (AMD EPYC, Intel Xeon)."]}